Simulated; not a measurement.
{"formula": "Ba3In2P4", "space_group": "C2/c", "property": "point defect", "of": {"defect": "P on In's site"}, "method": {"name": "HSE06 supercell at one k-point, with the atoms held where r²SCAN+rVV10 left them after a search in PBEsol, and corrected for its size", "program": "VASP 6.6.1, with our DFT code for the band gap and the permittivities, and pydefect 0.10.1 for the correction"}, "notes": ["Charges from +2 to −2 were calculated, in a supercell of 54 atoms whose images lie 10.9 Å apart. There, at one mean-value k-point, away from Γ, VASP relaxed 19 defect structures with PBEsol, and then, with r²SCAN+rVV10, the best at each charge that the defect held. A relaxation stops, often at its first step in the second functional, once it is predicted to gain under 4 meV more in the first or 8 meV in the second, and that gain is counted. One that runs out of steps may have up to 50 meV left. The size correction (after Kumagai and Oba) uses a static permittivity of 16 to 21 by axis.", "Only the nearest neighbours are listed, so longer bonds may be left out.", "The remaining notes are on the crystal's structure and ground state.", "The gap in r²SCAN+rVV10 is typically 20 to 30% too narrow, by our tests."], "caution": "The crystal's structure or ground state is in some doubt; see the notes after the results.", "structure": {"cell": {"a": 14.012, "b": 10.871, "c": 7.07, "beta": 90.14}, "sites": [["Ba", "4e", 0, 0.0989, 0.25], ["Ba", "8f", 0.1225, 0.3705, 0.5438], ["In", "8f", 0.2037, 0.1224, 0.9158], ["P", "8f", 0.1162, 0.3253, 0.027], ["P", "8f", 0.1581, 0.0854, 0.568]], "relaxed_in": "r²SCAN+rVV10", "starting_structure": "a calculated one from the Materials Project"}, "values": {"host_band_gap_eV": 1.82, "stable_charges": [2, 0, -2], "transition_levels": [{"charges": "+2/0", "above_valence_band_eV": 0.61, "below_conduction_band_eV": 1.21}, {"charges": "0/-2", "above_valence_band_eV": 1.44, "below_conduction_band_eV": 0.38}]}, "ground_state": {"method": "r²SCAN+rVV10", "program": "our DFT code", "energy_above_hull_meV_per_atom": 0, "magnetic_order": "none"}, "notes_on_the_results": {"notes": ["VASP then ran HSE06 on five of the defect's structures and on the perfect cell, with the atoms held. Those are the states that were stable in r²SCAN or might become so, and the hybrid hasn't tested any other charge. The valence-band top is the perfect cell's highest level, moved by r²SCAN's step from its k-point to the true top, and the gap of 1.8 eV is HSE06's by our DFT code.", "As the Fermi level rises through the gap, the defect's charge goes from +2 to 0, then −2. (+2/0) lies 0.61 eV above the valence-band top and 1.21 eV below the conduction-band bottom. It takes more than one electron at once (negative U), and there the charge +1 lies 0.25 eV higher. (0/−2) lies 1.44 eV above the valence-band top and 0.38 eV below the conduction-band bottom. It takes more than one electron at once (negative U), and there the charge −1 lies 0.25 eV higher.", "Counting from the valence-band top, the study from r²SCAN+rVV10's energies, in the same gap, has (+2/0) at 0.53 eV; (0/−2) at 1.37 eV.", "At a charge of +2, it has 4 P at 2.22 Å, where In had 4 P at 2.57 to 2.64 Å. At a charge of 0, it has 3 P at 2.20 to 2.24 Å, where In had 4 P at 2.57 to 2.64 Å (of which 1 P is now 3.49 Å away), and lies 0.3 Å off the site. At a charge of −2, it has 2 P at 2.19 to 2.22 Å, where In had 4 P at 2.57 to 2.64 Å (of which 2 P are now 3.32 to 3.73 Å away), and lies 0.6 Å off the site.", "The remaining notes are on the crystal's structure and ground state.", "Learned potentials relaxed some other structures of this formula and put them higher, and DFT didn't calculate them, so one may still be lower."], "on_the_method": {"known_error": "This sort of defect wasn't checked systematically, but donors' levels deeper than 0.1 eV were 0.3 eV from measured ones on average, and anion vacancies' 0.5 eV."}}, "run_times": {"this_property": ["Our DFT code, r²SCAN single point (18 atoms, 24 k-points): 9 s on 4 vCPUs (AMD EPYC).", "Our DFT code, r²SCAN single point (18 atoms, 90 k-points): 9 s on 16 vCPUs (AMD EPYC).", "Our DFT code, r²SCAN single point with band energies, 3 runs (18 atoms, 24 k-points): from 9 s (bands at 15 k-points) to 17 s (bands at 58 k-points) on 16 vCPUs (AMD EPYC), summing to 36 s.", "Our DFT code, HSE06 single point with band energies (18 atoms, 30 k-points, bands at 3 k-points): 4.6 min on 32 vCPUs (AMD EPYC).", "Our DFT code, r²SCAN single point with band energies (18 atoms, 36 k-points, bands at 4 k-points): 23 s on 4 vCPUs (AMD EPYC).", "Our DFT code, r²SCAN DFPT Γ-point phonons, permittivity and Born charges with their ground state (18 atoms, 30 k-points, further k-points of its own for the field's response): 2.4 min on 16 vCPUs (AMD EPYC).", "pydefect, finite-size charge corrections, 22 runs: 2 to 4 s each on 4 vCPUs, summing to 55 s.", "Its runs, timed or not, include those on the perfect crystal, and the semilocal search for the defect's structures."]}}